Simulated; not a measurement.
{"formula": "InGa7N8", "space_group": "Cm", "property": "point defect", "of": {"defect": "V on Ga's site", "site": ["Ga", "4b", 0.2498, 0.2524, 0.5026]}, "method": {"name": "r²SCAN supercell at one k-point, searched from several starting structures in PBEsol, relaxed in VASP, given its energies by single points in our DFT code, corrected for its size, and set against HSE06's band edges", "program": "VASP 6.6.1 for the supercells' structures, with our DFT code for their energies, our DFT code for the band edges and the permittivity, and pydefect 0.10.1 for the correction", "known_error": "Twenty-nine levels of Ti to Cu, nearly all in tetrahedral semiconductors, were 0.2 eV from measured ones on average, but both in gaps of over 3.5 eV were 0.8 too high; formation energies were 0.5 eV off for Schottky and Frenkel pairs, nearly all in halides, and a like calculation of neutral oxygen vacancies was 0.8 eV off. All those tests but the oxygen vacancies' had VASP's energies for the supercells, and not our DFT code's. The cells weren't relaxed again in our DFT code, which would usually change the energies only slightly. A capture's relaxation and emission peak are more sensitive to that."}, "notes": ["The remaining notes are on the crystal's structure and ground state.", "The gap in r²SCAN is typically 20 to 30% too narrow, by our tests."], "caution": "Some of these results are doubtful; see the notes after them.", "structure": {"cell": {"a": 10.509, "b": 6.455, "c": 7.669, "beta": 133.15}, "sites": [["In", "2a", 0, 0, 0], ["Ga", "2a", 0.0865, 0, 0.6668], ["Ga", "2a", 0.501, 0, 0.0054], ["Ga", "2a", 0.578, 0, 0.6665], ["Ga", "4b", 0.2498, 0.2524, 0.5026], ["Ga", "4b", 0.3363, 0.2496, 0.1729], ["N", "2a", 0.2018, 0, 0.0009], ["N", "2a", 0.2747, 0, 0.6686], ["N", "2a", 0.69, 0, 0.0039], ["N", "2a", 0.7544, 0, 0.6489], ["N", "4b", 0.0246, 0.2636, 0.1807], ["N", "4b", 0.4376, 0.2522, 0.5038]], "relaxed_in": "r²SCAN", "starting_structure": "an ordered model of a disordered alloy, made by putting other elements into a structure from the Materials Project or the Crystallography Open Database and relaxing it with the learned potential PET-OMat"}, "values": {"host_band_gap_eV": 2.69, "stable_charges": [2, 1, 0], "further_charges_may_be_stable": true, "transition_levels": [{"charges": "+2/+1", "above_valence_band_eV": 1.33, "below_conduction_band_eV": 1.36}, {"charges": "+1/0", "above_valence_band_eV": 2.14, "below_conduction_band_eV": 0.55}], "formation_energy_with_fermi_level_at_valence_band_top_eV": {"+2": -2.19, "+1": -0.85, "0": 1.29}, "formation_energy_with_fermi_level_in_mid_gap_eV": 0.5, "growth_for_these_energies": {"chemical_potentials_from_elements_at_0_K_eV": {"V": -2.51, "Ga": -1.11}, "in_equilibrium_with": ["the phases into which the crystal would decompose, in its place", "elemental In", "solid GaN from the Materials Project", "solid VN from the Materials Project"]}, "unpaired_electrons": {"+2": 0, "+1": 1, "0": 2}, "capture_of_a_carrier": {"charge_before": 2, "captures": "electron", "zero_phonon_line_eV": 1.36, "relaxation_energy_eV": 0.52, "mean_phonon_energy_meV": 85, "huang_rhys_factor": 6.1, "classical_barrier_to_nonradiative_capture_eV": 0.34, "emission_peak_if_radiative_eV": 0.84, "emission_width_at_300_K_eV": 0.51}}, "ground_state": {"method": "r²SCAN", "program": "our DFT code", "energy_above_hull_meV_per_atom": 30, "magnetic_order": "none"}, "notes_on_the_results": {"notes": ["Charges from +2 to 0 were calculated, in a supercell of 64 atoms whose images lie 10.0 Å apart. There, at one mean-value k-point, away from Γ, VASP relaxed 14 defect structures with PBEsol, and then, with r²SCAN, the best at each charge that the defect held. A relaxation stops, often at its first step in the second functional, once it is predicted to gain under 4 meV more in the first or 8 meV in the second, and that gain is counted. One that runs out of steps may have up to 50 meV left. The size correction (after Kumagai and Oba) uses a static permittivity of 10.0 to 11.0 by axis. Of three sites it is on the one that is lowest at a charge of +2, by 0.11 and 0.29 eV in PBEsol. Its other charges were started only there, and on another site its levels may differ. Of the five sites that Ga has, only three were calculated.", "Aligned by the mean electrostatic potential, HSE06's valence-band top lies 0.55 eV below r²SCAN's, and its conduction-band bottom 0.28 eV above r²SCAN's, whose gap is 1.87 eV with the supercell's settings. Unless it is said below, a deep level stays put while those edges move, so its depth changes by that edge's shift.", "The formation energies and levels are from single points in our DFT code with r²SCAN, at the same k-point, on the structures that VASP relaxed: the perfect cell's and the defect's at charges of +2, +1 and 0. The elements' energies are our DFT code's too, as the chemical potentials are. The structures, the spins, the orbitals that decide which states count and the relaxation that follows a capture are VASP's. So are r²SCAN's own gap and band edges above.", "At a charge of +2, it has 4 N at 1.82 to 1.87 Å, where Ga had 4 N at 1.93 to 1.97 Å. At a charge of +1, with one unpaired electron and 86% of the atoms' spin on one V, it has 4 N at 1.88 to 1.94 Å, where Ga had 4 N at 1.93 to 1.97 Å. At a charge of 0, with two unpaired electrons and 91% of the atoms' spin on one V, it has 4 N at 1.95 to 2.03 Å, where Ga had 4 N at 1.93 to 1.97 Å.", "By these energies the crystal can't form from N₂ at 1000 K and 1 bar (−1.03 eV for N), so, of the growths that its competing phases allow, the one that needs the least of that gas is taken, whether or not it is the best. These energies put the crystal 30 meV per atom above its competing phases of other formulas, which is within the functional's error, so it is taken as level with them, which narrows the chemical potentials' range or fixes them.", "At a charge of +2 the defect can capture an electron from the conduction-band bottom, which frees 1.36 eV. The atoms then move, by 1.0 amu^½ Å in mass-weighted distance, and give 0.52 eV to phonons, so the emission peaks at 0.84 eV. Of that relaxation, 0.15 eV is the correction for the cell's size, mostly for the ions' polarisation beyond it. The motion and its forces are only those within the cell. By the forces that set off that motion, the phonons' mean energy is 85 meV, and so the Huang–Rhys factor is 6.1. That makes the band 0.49 eV wide at half its height in the cold, and 0.51 eV at 300 K. The two states' parabolas cross 0.34 eV up, which is the classical barrier to capture without light. Any error in HSE06's gap passes into these energies. Stiff modes rule the phonons' mean energy, so the Huang–Rhys factor is a lower bound. This isn't the light of a transition within V's own d or f shells, which wasn't calculated. In our tests in GaN, this method's emission peaks were 0.15 to 0.9 eV too low.", "At a charge of 0 at least one starting structure didn't settle, or rearranged the whole cell, and is left out. Where V has a partly filled d or f shell, its levels are less sure, since r²SCAN misplaces such a shell. No run was made at a negative charge, since the search stops where PBEsol shows no level of the defect's own for more electrons, so such a state isn't ruled out.", "With the Fermi level less than 1.09 eV above the valence-band top its energy is below zero, so it would form until it had pushed the Fermi level back.", "Only the nearest neighbours are listed, so longer bonds may be left out. HSE06 often makes so wide a gap too narrow, by a few tenths of an eV or, in the widest, by over 2 eV, so levels may lie further from one edge or both than is given, and one just inside the true gap may be missed. The edges' error also passes into the formation energies of charged states, and of those with a shallow or localised carrier."]}, "run_times": {"this_property": ["Our DFT code, r²SCAN single point, 5 runs: from 10 s (16 atoms, 45 k-points) to 72 s (64 atoms, 1 k-point, spin-polarised, charged cell) on 4 vCPUs, summing to 4.0 min.", "Our DFT code, HSE06 single point (16 atoms, 45 k-points): 62 s on 16 vCPUs (AMD EPYC).", "Our DFT code, r²SCAN single point with band energies (16 atoms, 100 k-points, bands at 4 k-points): 15 s on 4 vCPUs (AMD EPYC).", "Our DFT code, r²SCAN DFPT Γ-point phonons, permittivity and Born charges with their ground state (16 atoms, 96 k-points, 336-point k-mesh for the density and further k-points of its own for the field's response): 2.1 min on 16 vCPUs (AMD EPYC).", "pydefect, finite-size charge corrections, 11 runs: 1 to 2 s each on 4 vCPUs, summing to 20 s.", "Its runs, timed or not, include those on the perfect crystal, and any on an element, but not those behind its hull of competing phases."]}}